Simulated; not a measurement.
{"defect": "Zn in place of Al", "place": "4.8 Å into the amorphous Al₂O₃ from interface 2, amorphous In₃GaZn₂O₈ over amorphous Al₂O₃", "stack": "amorphous Al₂O₃ on amorphous In₃GaZn₂O₈", "series": ["Zn on the Al site of amorphous Al₂O₃ in a stack of amorphous Al₂O₃ on amorphous In₃GaZn₂O₈, by its depth at interface 2, amorphous In₃GaZn₂O₈ over amorphous Al₂O₃"], "model": "The clean cell has 270 atoms and is 11.0 × 11.0 Å in the plane. It repeats 15 Å of amorphous In₃GaZn₂O₈ and 12 Å of amorphous Al₂O₃, with no vacuum. The periodic stack has 15 Å of amorphous In₃GaZn₂O₈ and 12 Å of amorphous Al₂O₃, with two abrupt interfaces and no hydrogen. Both glasses were melted and quenched together, with walls to keep their cations from mixing, on the learned potential NEP89, and then annealed on the learned potential PET-MAD, while a restraint kept the layers from polarising along the normal. This one was chosen from 8 that r²SCAN relaxed, by their energies, gaps, built-in fields and odd coordinations. It was quenched as InGaZnO₄, and In then replaced half of the Ga, evenly in depth and on the sites with more neighbours. r²SCAN aged it by keeping whichever of 882 local disturbances lowered it, and relaxed its atoms and its period at a fixed area. The glass rearranged on that replacement, with atoms moving by up to 2.1 Å, so a site may have other neighbours than in the InGaZnO₄ stack. It is one model of many possible local structures.", "method": "Plane-wave PAW DFT in our DFT code, with waves that fade out about a cutoff of 510 eV and end at 561, the one k-point (¼, ¼, ¼) and 0.01 eV of Gaussian smearing. The meta-GGA r²SCAN and the screened hybrid HSE06 each relaxed all the atoms, at a fixed lattice. The learned potential PET-MAD, which knows no charge, relaxed 42 starts near this site and proposed 14 forms. Rough neutral single points, and then the relaxed states' orbitals, suggested which charges could be stable with the Fermi level between about -0.3 and 3.9 eV on HSE06's scale below. No charge past ±4 was tried, nor past ±2 in a cell that differs from the clean one only by an O atom or an added H. r²SCAN relaxed the likeliest forms, and some that were built by rule, with the charge +1, 0 or −1. In each charge that it held, it also relaxed any new form among the lowest two that another learned potential found from those forms and 32 or more distortions. That search had two rounds, whose starts and forms are counted together, repeats included. The second had more and other distortions, and handed up to twice as many forms to r²SCAN. HSE06 relaxed the lowest of them and further starts, with the charge 0 or −1. Each charge's lowest state was then solved again, in every functional, with a free spin and a search for lower electronic states. A charge counts only if it stays at the defect. Its periodic images are removed by this study's own solution of Komsa and Pasquarello's model, with a Gaussian charge and a fitted dipole between layers of calculated permittivity, lined up at the far atoms. As a check, HSE06 relaxed each state again in a cell of twice the area, without that search. A layer's band edges are calculated apart, in the same functional on a k-mesh, and lined up by the potential at its inner atoms. They are the bulk material's, and lack a thin layer's confinement, though a monolayer's are those of the lone sheet. A crystal's have r²SCAN's shift from spin–orbit coupling, which nothing else has, and a glass's lie in the tails of its bands. No energy has vibrations or temperature.", "known_errors": "Against 10 measured levels of dangling bonds at Si and SiC under SiO₂, HSE06 was 0.58 eV off on average (28% of the gap). That failed our check, as it did no better between like cases than predicting no change. On Si its +1/0 levels were on average 0.31 eV too low (28%), and its 0/−1 levels 0.13 eV too high (12%). On SiC those of a C adatom over a second-layer C, which may not be the measured centre, were 2.01 eV too high (62%). Against 46 measured levels of main-group defects in bulk crystals, placed in the middle of such stacks' channels, HSE06 gave a value for 43, and was 0.13 eV off on average (7% of the gap). That missed our marks, but beat predicting no change between like cases. Against 24 measured levels of transition metals placed likewise, HSE06 was 0.18 eV off on average (13% of the gap). That passed our check. Against 9 measured levels in insulators, which are less surely assigned, HSE06 gave a value for 7, and was 0.54 eV off on average (8% of the insulator's calculated gap), mostly too low. That missed our marks, but beat predicting no change between like cases. Against 36 measured valence offsets at insulators, HSE06 was 0.73 eV off on average (36% of their size), mostly too low. That missed our marks, but beat predicting no change between like cases. HSE06's isotropic hyperfine couplings were a median of 22% from 9 measured ones. That missed our marks, but beat predicting no change between like cases. A 4×4 k-mesh moved r²SCAN's formation energies of seven defects by up to 0.03 eV (about 1%) in a stack on Si that is 12 Å wide, and a Si vacancy's by 0.18 eV (about 5%) in one of 11 Å. The search for forms had one round unless the method says two, and it can miss a lower one, above all in a glass. After one round, a harder search put some charge over 0.1 eV lower in r²SCAN in 18 of 70 random defects, by 0.55 eV on average (19% of those formation energies) and up to 1.3. After two, a third round did so in 8 of 50 others, by 0.47 eV on average (23% of those formation energies) and up to 1.0. A state with fewer than two unpaired electrons had our DFT code's light search for lower electronic states, and its standard one lowered none of 180 such states. In 139 defects, VASP's r²SCAN levels on the same structures differed by 0.02 eV on average (0.8% of the first layer's HSE06 gap).", "notes": ["None of the other charges that were tried gave HSE06 a deep level in that range. This cell can't show a shallow level.", "The defect may have further levels in its own layer's wider gap, since a charge whose orbital lies in the bands of amorphous In₃GaZn₂O₈ can't be kept on it here."], "conventions": "Edges, levels and orbitals count from each functional's own valence edge of amorphous In₃GaZn₂O₈, where that layer comes nearest to the defect. A formation energy has the Fermi level there, and exchanges atoms with hcp Zn and fcc Al. A solid element has its r²SCAN structure, a dense k-mesh, and no spin unless it's Cr, Mn, Fe, Co or Ni. A hybrid's energy for a metal is a doubtful zero, as the program often warned there of an unstable state, and its search lowered Co and Ni by 0.1 to 0.3 eV an atom. Atoms keep their numbers in the clean stack. The near atoms' places count from the defect's centre, with z across the layers. Each is at its periodic image nearest that, so a bond may cross the cell's edge. An IAO charge is an atom's charge in our DFT code's intrinsic atomic orbitals.", "the_site_in_the_clean_stack_in_HSE06": {"atoms": [{"atom": "Al151", "bonds_angstrom": ["O 1.812", "O 1.816", "O 1.831", "O 1.864", "O 1.990"], "iao_charge": 1.32}]}, "band_edges_eV": {"HSE06": {"amorphous In₃GaZn₂O₈": {"valence": 0.0, "conduction": 2.26}, "amorphous Al₂O₃": {"valence": -0.27, "conduction": 5.16}}, "HISS": {"amorphous In₃GaZn₂O₈": {"valence": 0.0, "conduction": 3.19}, "amorphous Al₂O₃": {"valence": -0.37, "conduction": 6.14}}, "TASK": {"amorphous In₃GaZn₂O₈": {"valence": 0.0, "conduction": 2.07}, "amorphous Al₂O₃": {"valence": -0.39, "conduction": 5.72}}, "r²SCAN": {"amorphous In₃GaZn₂O₈": {"valence": 0.0, "conduction": 1.18}, "amorphous Al₂O₃": {"valence": -0.27, "conduction": 4.1}}}, "lowest held charges as the Fermi level rises through the gap of amorphous In₃GaZn₂O₈": {"HSE06": ["−1"], "HISS": ["−1"], "TASK": ["−1"], "r²SCAN": ["−1"]}, "charge_states": [{"charge": "−1", "formation_energy_eV": {"HSE06": 6.75, "HISS": 7.42, "r²SCAN": 5.99}, "in_HSE06": {"net_spin_moment_mu_B": 0, "atoms": [{"atom": "Zn271", "bonds_angstrom": {"O217": 1.913, "O236": 1.941, "O139": 1.978, "O125": 2.002}, "bond_angles_degrees": [83.8, 90.1, 94.3, 98.1, 149.2, 166.4], "iao_charge": 1.57}], "new_bonds_angstrom": {"O125–Zn271": 2.0, "O139–Zn271": 1.98, "O217–Zn271": 1.91, "O236–Zn271": 1.94}, "largest_move_of_a_host_atom_angstrom": {"within 5 Å": 0.2, "beyond": 0.12}, "included_correction_for_periodic_images_eV": 0.11, "near_atoms_angstrom": {"Zn271": [0.0, 0.0, 0.0], "O217": [1.16, -1.39, -0.62], "O236": [1.36, 1.25, 0.58], "O139": [-1.35, 0.64, 1.3], "O125": [-1.56, -0.92, -0.85], "O233": [-0.28, 1.88, -1.36], "Al175": [-1.92, -2.19, 0.25], "Al166": [-0.74, 0.22, 2.84], "Al150": [1.52, 2.31, -1.08], "Al141": [-1.04, 2.81, 0.03], "O73": [0.16, -1.23, 2.74], "Al174": [2.39, -0.85, -1.74], "O270": [2.01, 0.87, -2.17], "O255": [-0.5, -3.1, 0.84], "Al142": [-3.13, 0.45, 0.97], "Al161": [1.34, -3.05, -0.11], "Al163": [-2.13, -0.72, -2.46]}}, "change of HSE06's formation energy in a cell of twice the area, eV": -0.02, "higher_forms_without_the_electronic_search": {"HSE06": [{"eV_higher": 0.07, "net_spin_moment_mu_B": 0, "new_bonds_angstrom": {"O125–Zn271": 2.08, "O139–Zn271": 1.96, "Al185–O236": 1.98, "O217–Zn271": 1.91, "O236–Zn271": 2.07}, "broken_bonds_angstrom": {"Al150–O236": 2.81}}], "r²SCAN": [{"eV_higher": 0.07, "net_spin_moment_mu_B": 0, "new_bonds_angstrom": {"O125–Zn271": 2.08, "O139–Zn271": 1.96, "Al185–O236": 1.99, "O217–Zn271": 1.9, "O236–Zn271": 2.07}, "broken_bonds_angstrom": {"Al150–O236": 2.84}}, {"eV_higher": 0.38, "net_spin_moment_mu_B": 0, "new_bonds_angstrom": {"O73–Al191": 2.03, "O123–Al166": 1.8, "O125–Zn271": 1.99, "O139–Zn271": 2.0, "O217–Zn271": 1.94, "O236–Zn271": 1.91}, "broken_bonds_angstrom": {"O123–Al142": 2.81, "O124–Al152": 2.53, "Al166–O208": 3.24}}]}}], "to_add_to_HSE06's_formation_energies_eV": {"with Al from amorphous Al₂O₃ that is in equilibrium with the element O": -7.49}, "charges_tried_and_not_held": {"HSE06": {"0": "the charge or a change of bonds went elsewhere in the stack"}, "r²SCAN": {"+1": "a hole lay in the stack's own filled states, wholly or in part", "0": "a hole lay in the stack's own filled states, wholly or in part"}}, "agreement_of_the_functionals": {"formation_energies_of_one_sign": "1 of 1"}, "run_times": ["r²SCAN relaxation in our DFT code (270 atoms): 64 s on 16 vCPUs (AMD EPYC).", "search of the defect's forms with the learned potential PET-MAD, 2 runs (270 atoms): 163 to 258 s each on 16 vCPUs (AMD EPYC, Intel Xeon).", "r²SCAN single point with a search for lower states in our DFT code (270 atoms): 129 s on 16 vCPUs (AMD EPYC).", "r²SCAN rough single points on the proposed forms in our DFT code, 4 runs (270 atoms): 155 to 416 s each on 16 vCPUs (AMD EPYC, Intel Xeon 6975P-C, Intel Xeon Platinum 8259CL, Intel Xeon Platinum 8375C).", "r²SCAN relaxation in our DFT code, 12 runs (270 atoms): 13 to 33 s each on one H100.", "relaxations with a learned potential, and not DFT, 2 runs (270 atoms): 9 to 17 s each on one shared H100.", "r²SCAN single point with a search for lower states in our DFT code (270 atoms): 13 s on one H100.", "HSE06 relaxation in our DFT code, 2 runs (270 to 540 atoms): 25 to 32 s each on one H200.", "HSE06 single point with a search for lower states in our DFT code (270 atoms): 598 s on 32 vCPUs (AMD EPYC).", "HSE06 relaxation in our DFT code, 5 runs (270 to 540 atoms): 17 to 123 s each on one H100.", "HSE06 single point with a search for lower states in our DFT code (270 atoms): 38 s on one H100.", "HISS single point with a search for lower states in our DFT code (270 atoms): 66 s on one H100.", "HISS single point with a search for lower states in our DFT code (270 atoms): 909 s on 32 vCPUs (Intel Xeon).", "TASK single point with a search for lower states in our DFT code (270 atoms): 13 s on one H100.", "TASK single point with a search for lower states in our DFT code (270 atoms): 136 s on 16 vCPUs (AMD EPYC)."]}